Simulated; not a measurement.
{"formula": "MnCO3", "space_group": "R-3c", "property": "relaxed structure and ground state", "method": {"name": "MS2", "program": "VASP 6.6.1", "in_general": "The crystal is relaxed with density functional theory in VASP, a plane-wave PAW code, using MS2, a meta-GGA functional, with spin. DFT starts from a learned potential's guess (PET-MAD or PET-OMat) where that lies near the starting structure, and from the starting structure too where the guess goes far. A few collinear magnetic orders are tried wherever a moment survives, and the relaxation keeps the starting symmetry unless such an order lowers it. All this is at 0 K, for perfectly ordered crystals, without zero-point energy, spin–orbit coupling, a Hubbard U or long-range dispersion forces. VASP gives the energies, forces and stresses, and our own optimiser moves the atoms and the cell, with the stress corrected for the finite cutoff. In our tests, runs on one structure settled in states up to 0.17 eV per atom apart, and volumes were up to 8% too small."}, "values": {"volume_Å3_per_atom": 10.25, "density_g_per_cm3": 3.73, "formation_energy_eV_per_atom": -1.522, "band_gap_eV": 3.17, "least_direct_gap_eV": 3.21, "magnetic_order": "antiferromagnetic", "net_spin_moment_μB_per_formula_unit": 0.0, "largest_atomic_spin_moment_μB": 4.23}, "structure": {"cell": {"a": 4.768, "c": 15.616}, "sites": [["Mn", "6b", 0, 0, 0], ["C", "6a", 0, 0, 0.25], ["O", "18e", 0.27, 0, 0.25]], "relaxed_in": "MS2", "starting_structure": "a measured one from the Crystallography Open Database", "before_relaxation": {"space_group": "R-3c", "cell": {"a": 4.773, "c": 15.642}, "sites": [["Mn", "6b", 0, 0, 0], ["C", "6a", 0, 0, 0.25], ["O", "18e", 0.2695, 0, 0.25]]}}, "measured": ["Measured at an unlisted temperature: a = 4.773 Å and c = 15.642 Å (Maslen et al., Acta Crystallographica B, 1995; COD 2101387). The relaxed volume is 0.4% smaller. In the measured cell, the relaxed fractional coordinates put every atom within 0.01 Å of its measured place."], "notes_on_the_results": {"notes": ["Relaxed MnCO₃: space group R-3c, 10 atoms in the primitive cell, 10.25 Å³ per atom, 3.73 g/cm³", "Neighbours: Mn has 6 O at 2.19 Å [MnO₆ octahedron]. C has 3 O at 1.29 Å. O has 1 C at 1.29 Å and 2 Mn at 2.19 Å. The shortest Mn–Mn distance is 3.79 Å.", "Formation energy: −1.522 eV per atom, from antiferromagnetic distorted δ-Mn (space group I4/mmm, not its usual form), graphite (space group P6_3/mmc) and O₂ molecules.", "Magnetism: antiferromagnetic, with no net moment. Spins are opposed in all of the Mn–Mn pairs at 3.79 Å and in none at 4.77 Å. The spins form alternating (001) layers, 2.6 Å apart. The moments within atomic spheres, whose radii are about 0.4 of each atom's shortest bond and so grow with it, are Mn ±4.23 μB.", "This is the lowest state found from six collinear starts. On the structure relaxed from parallel spins, rougher runs with fewer k-points give the states these energies in meV per Mn, by the share of Mn–Mn pairs that are opposed: this order (all at 3.79 Å and none at 4.77 Å), −23; 2/3 at 3.79 Å and 2/3 at 4.77 Å, −17.8; half at 3.79 Å and 2/3 at 4.77 Å, −14.9; 1/3 at 3.79 Å and 2/3 at 4.77 Å, −14.0; parallel, 0. With the full k-points, and relaxed only where that promised a gain, this state lies 23 meV per Mn below parallel spins. Relaxing this order promised next to no gain, so its structure is the one to which the parallel start relaxed. In the rougher runs, another order has nearly this one's energy, and a gap in MS2 that is about 0.3 eV narrower. The list leaves out further states, from −9.9 up.", "Band gap (MS2): 3.17 eV, indirect, from the zone-boundary point k = (0.5, 0, 0.5) to the zone-boundary point k = (0, 0, 1.5). The least direct gap is 3.21 eV, at the zone-boundary point k = (0, 0, 1.5). Here k is in the reciprocal axes of the conventional cell."]}, "run_times": {"this_calculation": ["VASP, MS2 single point, 9 runs (spin-polarised): from 2.0 min (10 atoms, 50 k-points, light settings) to 12 min (20 atoms, 32 k-points, light settings) on 4 vCPUs, summing to 46 min.", "VASP, MS2 single point (10 atoms, 200 k-points, spin-polarised): 2.4 min on 16 vCPUs (AMD EPYC).", "The learned potential PET-OMat, finite-difference Hessian to precondition DFT's relaxation (10 atoms): 8 s on 4 vCPUs (Intel Xeon).", "VASP, MS2 relaxation (10 atoms, 4×4×4 k-mesh, spin-polarised, 3 steps): 3.9 min on 16 vCPUs (AMD EPYC).", "VASP, MS2 single point with band energies (10 atoms, 200 k-points, bands at 189 k-points, spin-polarised): 7.7 min on 16 vCPUs (AMD EPYC).", "Together these used 6.8 vCPU-hours."]}}